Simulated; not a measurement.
{"formula": "Rh2CoAl", "space_group": "P4/mmm", "property": "electric field gradients and quadrupole couplings", "method": {"name": "r²SCAN", "program": "dft", "known_error": "In our tests on 74 crystals, none a known magnet or with a U, 83 quadrupole couplings lay typically 10% from the measured ones, but small ones can be far off, and in four salts with nearly degenerate d orbitals Fe's Mössbauer splittings were mostly 1.6 to 3 times too large."}, "notes": ["The gradients are for atoms at rest. Vzz is the tensor's principal value of largest size. A coupling is the size of eQVzz/h, for the isotope's tabulated quadrupole moment Q (Stone, IAEA, INDC(NDS)-0833, 2021).", "The gradients are those of the magnetic state, whose order, uneven filling of the orbitals or slight distortion can give a site a gradient or an asymmetry that the structure's symmetry forbids. Where it makes a site's atoms differ, the largest is given. An NQR line leaves out the hyperfine field of that order, which would split it.", "The remaining notes are on the crystal's structure and ground state.", "r²SCAN puts the magnetic metals Cr, Fe and Co too low in energy beside many of their compounds, so one that has been made can seem unstable, most of all where that element is among its competing phases.", "r²SCAN can give a metal moments that are too large, or that the real one lacks, and can choose the wrong order."], "caution": "Some of these results are doubtful; see the notes after them.", "values": {"sites": {"Rh": {"Vzz_1e21_V_per_m2": 2.13, "asymmetry": 0.0}, "Co": {"Vzz_1e21_V_per_m2": 7.22, "asymmetry": 0.0, "isotope": "59Co", "quadrupole_coupling_size_MHz": 73.3, "highest_NQR_line_MHz": 15.7}, "Al": {"Vzz_1e21_V_per_m2": -0.35, "asymmetry": 0.0, "Vzz_axis": "along c", "isotope": "27Al", "quadrupole_coupling_size_MHz": 1.22, "highest_NQR_line_MHz": 0.367}}}, "structure": {"cell": {"a": 2.922, "c": 6.1}, "sites": [["Rh", "2g", 0, 0, 0.2554], ["Co", "1c", 0.5, 0.5, 0], ["Al", "1d", 0.5, 0.5, 0.5]], "relaxed_in": "r²SCAN", "starting_structure": "a calculated one from the Alexandria database"}, "ground_state": {"method": "r²SCAN", "program": "dft", "energy_above_hull_meV_per_atom": 50, "magnetic_order": "ferromagnetic"}, "notes_on_the_results": {"notes": ["By Löwdin's projections, Al's p orbital along the axis of Vzz holds 0.83 electrons, and the two across it 0.73 each on average. These counts move charge from anions to cations, so they compare only between sites with like neighbours, and to about 0.03 electron. In our tests an imbalance of under 0.2 electron followed the gradient poorly.", "At Rh and Co, a coarser mesh of k-points may change the gradient by up to a quarter, or by 0.04 × 10²¹ V/m² where it is small."]}, "run_times": {"this_property": ["r²SCAN single point with electric field gradients, 2 runs (4 atoms, spin-polarised): 49 s (7,200 k-points) and 1.7 min (18,772 k-points) on 16 vCPUs (Intel Xeon).", "r²SCAN single point (4 atoms, 4,046 k-points, spin-polarised): 1.9 min on 4 vCPUs (Intel Xeon).", "Together these used 48 vCPU-minutes."]}}